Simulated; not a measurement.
{"material": "amorphous Al₈₅Y₁₅ oxide", "nominal_atomic_percent": {"Al": 34.0, "O": 60.0, "Y": 6.0}, "how_its_cells_were_made": "The learned potential PET-MAD-S 1.6 cooled 6 melts of about 100 atoms (starting temperature 3200 to 3600 K) at 70 to 78 K/ps, with its pressure corrected to DFT's, to 45% of their starting temperature, and then to 300 K in a few ps. VASP, in r²SCAN+rVV10 without spin, then relaxed each glass's atoms and volume at 0 K. Springs kept the hot anions from pairing. So fast a quench leaves more disorder than a real glass has, and the composition may really crystallise or unmix.", "cell": "Number 2 of 6. One cell's values scatter about the glass's.", "atoms_in_the_cell": {"Al": 34, "O": 60, "Y": 6}, "structure": {"method": "A learned potential's quench, last relaxed in r²SCAN+rVV10 by our DFT code.", "cubic_cell_side_angstrom": 10.456, "positions_angstrom": {"Al": [[8.71, 2.52, 0.45], [5.94, 2.31, 7.99], [10.0, 8.93, 3.63], [3.35, 0.84, 4.57], [5.26, 2.97, 3.1], [2.77, 10.27, 1.8], [2.53, 3.65, 3.74], [0.89, 4.27, 6.08], [7.84, 10.27, 7.23], [2.36, 10.04, 9.73], [8.09, 3.33, 3.35], [6.44, 4.31, 5.77], [0.58, 6.66, 7.94], [8.96, 6.01, 4.75], [2.53, 2.66, 0.43], [5.59, 3.74, 0.3], [4.27, 8.2, 1.1], [3.64, 5.62, 1.93], [7.16, 7.91, 3.1], [8.09, 5.27, 1.55], [5.75, 9.12, 5.48], [6.22, 6.8, 0.04], [4.36, 6.67, 4.26], [1.4, 7.19, 4.95], [0.6, 4.22, 1.29], [3.13, 8.05, 7.01], [8.79, 2.37, 6.18], [2.74, 2.16, 7.04], [4.55, 10.32, 7.99], [4.11, 5.03, 6.78], [0.27, 3.36, 8.57], [8.56, 7.81, 8.95], [9.69, 10.0, 0.32], [5.7, 0.02, 3.01]], "O": [[9.79, 5.48, 1.05], [3.52, 6.42, 7.67], [7.19, 2.85, 6.75], [9.13, 1.0, 7.12], [5.77, 8.5, 0.23], [2.54, 8.82, 0.75], [6.41, 0.38, 8.19], [5.78, 1.57, 2.2], [1.19, 7.82, 6.7], [0.26, 5.81, 5.29], [4.89, 4.24, 1.94], [4.15, 7.2, 2.57], [10.36, 10.1, 4.85], [7.84, 5.38, 5.96], [4.87, 10.41, 4.56], [2.67, 9.53, 8.0], [2.05, 3.22, 2.08], [7.61, 3.44, 1.61], [2.32, 0.96, 0.57], [0.86, 7.76, 3.41], [4.37, 6.4, 0.29], [4.36, 1.62, 7.44], [5.88, 7.74, 4.37], [7.09, 9.57, 2.59], [3.88, 3.53, 10.17], [4.45, 9.84, 1.95], [6.3, 2.48, 9.74], [9.92, 3.52, 6.84], [7.03, 7.0, 8.94], [10.22, 9.81, 2.05], [10.0, 2.74, 1.71], [1.1, 4.95, 7.84], [0.58, 10.08, 9.61], [9.38, 6.43, 8.24], [4.19, 0.0, 9.68], [8.72, 7.65, 3.97], [7.1, 6.73, 1.77], [2.26, 0.38, 3.31], [1.97, 5.62, 1.24], [3.12, 5.28, 3.67], [2.81, 3.86, 6.42], [9.14, 3.39, 9.42], [1.22, 3.64, 10.14], [6.77, 5.05, 10.42], [8.93, 9.09, 7.89], [6.52, 3.45, 4.19], [8.61, 5.0, 3.35], [5.48, 4.2, 7.54], [4.75, 8.91, 6.89], [7.25, 9.84, 5.7], [2.3, 0.9, 5.92], [1.32, 7.1, 9.44], [3.13, 7.52, 5.23], [9.14, 8.32, 0.09], [1.07, 3.26, 4.59], [1.37, 2.01, 8.1], [5.05, 5.41, 5.36], [8.9, 2.25, 4.43], [3.85, 2.5, 4.07], [8.45, 0.8, 0.24]], "Y": [[7.82, 4.94, 8.32], [2.72, 5.44, 9.53], [0.49, 10.22, 7.16], [0.58, 7.42, 1.02], [6.2, 0.22, 0.17], [0.26, 1.39, 3.45]]}}, "density": {"method": "The volume that VASP's r²SCAN+rVV10 gave after the learned potential's quench.", "known_error": "It was 4% from the measured density (root mean square) in 45 oxide glasses and dense films.", "g_per_cm3": 3.5}, "thermal_conductivity": {"method": "Calculated by the harmonic theory of Allen and Feldman, in r²SCAN+rVV10 without spin, by our plane-wave PAW DFT code. That relaxed the cell's atoms again at its volume, to 0.003 eV/Å, and found its force constants by perturbation theory, at 500 eV and Γ. They were interpolated to 4×4×4 wavevectors, with the long-ranged forces of the Born charges. A mode's diffusivity sums its couplings to the others by the heat flux, and we gave that sum's delta function a Gaussian's standard deviation of 1.4 meV, which is four spacings of the lower half of the modes. The modes have Bose–Einstein statistics, and the structure is frozen at every temperature. Anharmonicity, the long free paths of sound waves, any electrons' heat and a film's interfaces are left out.", "known_error": "It usually reads low, and it failed its check on films. For about 55 bulk oxide glasses at room temperature, it gave a median 0.8 of the measured value, and 0.65 to 1.1 for eight in ten. About a quarter of those were measured as diffusivities, which we multiplied by our own heat capacities. For 19 oxide and nitride films the median was 0.8 too, but that range was 0.5 to 1.6, and it predicted the changes between one laboratory's films no better than assuming none. In–Zn and In–Ga–Zn oxides read 0.45 to 0.75, and no oxide of Hf or Zr could be checked. Other temperatures are nearly unchecked, and the cold values can be much lower still, as Si₃N₄'s was at 100 K.", "at_300_k_w_per_m_k": 1.2, "along_x_y_and_z_at_300_k_w_per_m_k": [1.22, 1.22, 1.17], "by_temperature_w_per_m_k": {"100 K": 0.485, "150 K": 0.748, "200 K": 0.947, "250 K": 1.1, "300 K": 1.2, "400 K": 1.35, "500 K": 1.43, "600 K": 1.48}}, "dielectric_response": {"method": "Perturbation theory in r²SCAN+rVV10 by our DFT code, on a shifted 2×2×2 mesh, with the ions' part from the harmonic modes at Γ. One soft mode can dominate that part in a cell.", "known_error": "These weren't themselves checked against measurements. In 356 oxide cells both constants were a median 2% above those of a method in VASP, whose static constant erred by about 25% against measured oxides. That one was 1.6 to 1.8 times too high for five of nine films with much La or Zr, and only 0.4 to 0.6 of the four highest measured constants, those of Nb₂O₅, SrTa₂O₆, LaLuO₃ and a bismuth borate.", "electronic_dielectric_constant": 2.97, "static_dielectric_constant": 9.21, "mean_born_charges_e": {"Al": 2.72, "O": -1.91, "Y": 3.67}}, "run_times": ["r²SCAN+rVV10 relaxation, perturbation theory with a field and Allen–Feldman sums in our DFT code (100 atoms): 376 s on 16 vCPUs (AMD EPYC)."]}